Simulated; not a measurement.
{"formula": "Ba8As3PCl4", "space_group": "R-3m", "property": "band gap", "method": {"name": "HSE06, without phonons or spin–orbit coupling, but for the values that name the coupling", "program": "dft", "known_error": "In our tests on 150 semiconductors to which it gave 1 to 4 eV, HSE06 missed the measured gap by 0.3 eV on average, and was up to about 1 eV too narrow in ionic ones."}, "notes": ["Whether the gap is direct is left open, since the calculated cell is nearly 4 copies of a smaller one, whose bands it folds together."], "values": {"band_gap_eV": 1.72, "gap_type": null, "least_direct_gap_eV": null, "band_gap_with_spin_orbit_eV": 1.68}, "structure": {"cell": {"a": 9.414, "c": 22.278}, "sites": [["Ba", "6c", 0, 0, 0.2439], ["Ba", "18h", 0.1651, 0.8349, 0.5767], ["As", "9d", 0.5, 0, 0.5], ["P", "3b", 0, 0, 0.5], ["Cl", "3a", 0, 0, 0], ["Cl", "9e", 0.5, 0, 0]], "relaxed_in": "r²SCAN+rVV10", "starting_structure": "a calculated one from the Alexandria database"}, "ground_state": {"method": "r²SCAN+rVV10", "program": "dft", "energy_above_hull_meV_per_atom": 1, "band_gap_eV": 1.27, "magnetic_order": "none"}, "notes_on_the_results": {"notes": ["The gap with spin–orbit coupling is HSE06's, less the 0.04 eV that the coupling takes from the gap in r²SCAN on this structure."]}, "run_times": {"this_property": ["HSE06 single point with band energies (16 atoms, 3×3×3 k-mesh, bands at 3 k-points): 52 s on 16 vCPUs (Intel Xeon).", "r²SCAN single point, 2 runs (16 atoms): 15 s (16 k-points) and 34 s (4×4×4 k-mesh) on 4 vCPUs (Intel Xeon).", "r²SCAN single point with band energies (16 atoms, 16 k-points, bands at 30 k-points): 15 s on 16 vCPUs (Intel Xeon).", "r²SCAN single point with band energies (16 atoms, 16 k-points, bands at 10 k-points): 23 s on 4 vCPUs (Intel Xeon).", "r²SCAN+SOC single point with band energies (16 atoms, 16 k-points, with a search for the band edges over many further k-points): 21 s on 16 vCPUs (Intel Xeon).", "Together these used 28 vCPU-minutes.", "Of these, the runs added for a study of the band edges with spin–orbit coupling (methods run: r²SCAN, r²SCAN+SOC) used 14 vCPU-minutes.", "A calculation may also rest on runs that weren't added for it."]}}